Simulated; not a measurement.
{"formula": "In4Sb3P", "space_group": "Pmm2", "property": "quasiparticle band gap", "method": {"name": "G₀W₀ from HSE06, without phonons or spin–orbit coupling", "program": "dft", "known_error": "We have no test from so narrow a gap in HSE06, and in our tests on six crystals whose gaps in r²SCAN are too narrow to start from, G₀W₀ from HSE06 without spin–orbit coupling was 0.1 to 0.5 eV wider than the measured gap."}, "notes": ["Spin–orbit coupling on In and Sb can narrow the gap by tenths of an eV or more where their p or d states form a band edge, above all a degenerate one.", "The DFT code gives the quasiparticle levels, and our own scripts extrapolate them in plane waves and k-points and interpolate them onto a denser mesh of k-points.", "Coordinates of k are in the reciprocal axes of the conventional cell."], "caution": "Some of these results are doubtful; see the notes after them.", "values": {"band_gap_eV": 0.28, "gap_type": "direct, or nearly so", "valence_top_at": "Γ", "conduction_bottom_at": "Γ", "least_direct_gap_eV": 0.28, "numerical_error_eV": 0.06, "quasiparticle_weight_at_valence_top": 0.74, "quasiparticle_weight_at_conduction_bottom": 0.75, "gap_between_the_same_states_in_HSE06_eV": 0.27, "gap_between_the_same_states_with_bare_exchange_eV": 4.3, "band_gap_with_spin_orbit_eV": null}, "structure": {"cell": {"a": 4.493, "b": 9.01, "c": 6.352}, "sites": [["In", "1a", 0, 0, 0], ["In", "1b", 0, 0.5, 0.047], ["In", "2h", 0.5, 0.2686, 0.4993], ["Sb", "1c", 0.5, 0, 0.264], ["Sb", "2g", 0, 0.261, 0.7627], ["P", "1d", 0.5, 0.5, 0.2613]], "relaxed_in": "r²SCAN+rVV10", "starting_structure": "a calculated one, made by putting other elements into a structure from the Materials Project or the Crystallography Open Database and relaxing it with the learned potential PET-OMat"}, "ground_state": {"method": "r²SCAN+rVV10", "program": "dft", "energy_above_hull_meV_per_atom": 25, "band_gap_eV": 0.0, "band_gap_with_spin_orbit_eV": 0.0, "magnetic_order": "none"}, "notes_on_the_results": {"notes": ["Other k-points, in another valley or along a flat band, lie so near an edge in energy that whether the gap is direct is too close to tell. Taken at face value, the valence band is 0.05 eV lower at the zone-boundary point k = (0, 0.5, 0) than at Γ.", "On 64 k-points, with the screening and the empty bands cut off at 100 eV, G₀W₀'s gap is an unconverged 0.34 eV. Extrapolating the mesh, from 24 and 64 points, changes that by +0.01 eV. Extrapolating the basis, by runs with harder PAW files and cutoffs of up to 260 eV on a coarser mesh, and by a remainder that is fitted to higher cutoffs in small cells, changes it by −0.07 eV. The numerical error is about ±0.06 eV, mostly from the basis.", "A gap as narrow as HSE06's screens too strongly, and one step of GW from it is unreliable.", "The gap with spin–orbit coupling isn't given. The coupling's effect is taken from r²SCAN's band edges, and without a hybrid the crystal has hardly any gap.", "The remaining notes are on the crystal's structure and ground state.", "The ground state's bands, in r²SCAN+rVV10, touch or overlap only slightly, and that functional can close a real gap."]}, "run_times": {"this_property": ["G₀W₀@HSE06 quasiparticle energies with their ground state, 4 runs (8 atoms): from 30 s (2 k-points, 1,314 bands, 165 eV screening cutoff) to 80 s (2 k-points, 2,524 bands, 260 eV screening cutoff) on 16 vCPUs (AMD EPYC), summing to 3.2 min.", "G₀W₀@HSE06 quasiparticle energies with their ground state (8 atoms, 64 k-points, 635 bands, 100 eV screening cutoff): 2.0 min on 60 vCPUs (AMD EPYC).", "G₀W₀@HSE06 quasiparticle energies with their ground state (8 atoms, 2 k-points, 635 bands, 100 eV screening cutoff): 17 s on 4 vCPUs (AMD EPYC).", "r²SCAN+rVV10 single point with band energies (8 atoms, 180 k-points, bands at 16 k-points): 30 s on 4 vCPUs (Intel Xeon Platinum 8488C).", "r²SCAN single point, 2 runs (8 atoms): 15 s (36 k-points) and 33 s (360 k-points) on 4 vCPUs (Intel Xeon).", "r²SCAN single point with band energies, 3 runs (8 atoms, 180 k-points): from 20 s (bands at 4 k-points) to 47 s (bands at 482 k-points) on 4 vCPUs, summing to 97 s.", "Together these used 3.1 vCPU-hours."]}}